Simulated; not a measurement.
{"formula": "Y12Ni6Sn", "space_group": "Im-3", "property": "magnetic ordering temperature, exchange couplings and magnons", "method": {"name": "r²SCAN linear response, with a classical Monte Carlo", "program": "The DFT code and UppASD 6.0.2"}, "notes": ["The spins are turned slightly, with all the electrons free to relax, and the energy is mapped on E = −Σ J e·e over pairs of unit vectors, so a positive J favours parallel spins.", "The Curie–Weiss temperature is much rougher than an ordering temperature, and can have the wrong sign where couplings compete.", "A coupling's neighbours are the number of such pairs that an atom of its first site has, on average.", "The values leave out spin–orbit coupling."], "caution": "Some of these results are doubtful; see the notes after them.", "structure": {"cell": {"a": 9.735}, "sites": [["Y", "24g", 0, 0.189, 0.3045], ["Ni", "12e", 0.1203, 0, 0.5], ["Sn", "2a", 0, 0, 0]], "relaxed_in": "r²SCAN", "starting_structure": "a calculated one from the Materials Cloud three-dimensional crystals database, as copied in the data set Massive Atomic Diversity"}, "values": {"curie_temperature_K": 8.9, "mean_field_temperature_K": 12, "curie_weiss_temperature_K": 12, "model_keeps_the_order": true, "magnon_bandwidth_meV": 31, "mean_spins_with_what_they_induce_μB": {"Ni": 0.3}, "chief_couplings": [{"pair": "Ni–Ni", "distance_Å": 2.34, "neighbours": 1, "J_meV": 1.42}, {"pair": "Ni–Ni", "distance_Å": 3.88, "neighbours": 4, "J_meV": -0.1}, {"pair": "Ni–Ni", "distance_Å": 6.15, "neighbours": 4, "J_meV": -0.03}, {"pair": "Ni–Ni", "distance_Å": 6.22, "neighbours": 8, "J_meV": 0.04}, {"pair": "Ni–Ni", "distance_Å": 7.84, "neighbours": 8, "J_meV": 0.06}, {"pair": "Ni–Ni", "distance_Å": 8.43, "neighbours": 8, "J_meV": 0.03}]}, "ground_state": {"method": "r²SCAN", "program": "dft", "energy_above_hull_meV_per_atom": 0, "magnetic_order": "ferromagnetic"}, "notes_on_the_results": {"notes": ["No d or f shell in it has a moment of over 0.25 μB, so the model takes the atoms with the largest moments for its spins. Such moments needn't act as rigid spins, so its temperatures may be far off.", "In this calculation it is a metal.", "All of one atom's couplings add up to: Ni +3.11 meV. The model fades them out between 12 and 24 Å, and each sum is of the faded ones, though the chief couplings are given whole. Couplings that aren't listed change these sums markedly.", "In the model this order is stable against every small turn, so no spiral, canting or other order lies lower.", "Moments this small change their size as they turn, which the model leaves out, so the temperatures may be wrong by a factor of two or more.", "The magnons are from linear spin-wave theory without anisotropy, and the stiffness D of ħω = Dq² is 240 meV Å². That is an exchange stiffness A of 0.37 pJ/m. But the long waves depend too much on distant couplings for that to be given as a value. The higher magnons would be broadened by the electrons' spin flips. The model holds these small moments at a fixed size, so its magnons may be far off.", "The response is on a k-mesh of 216 points, with a smearing of 0.1 eV.", "A metal's distant couplings converge slowly. In our test on 142 metals of up to 16 atoms, by the force theorem, a k-mesh 1.5 times as fine, with the couplings faded out by 36 Å, changed the mean-field temperature by a median 1%. It changed those stiffnesses and magnon speeds that we would give as values by a median 3%, and one in ten by over 14%, and it reversed the order's stability against small turns in 9 of the metals.", "The remaining notes are on the crystal's structure and ground state.", "DFT often gives a metal weak moments that the real one lacks, so this one's may not be real."]}, "run_times": {"this_property": ["r²SCAN single point (19 atoms, 32 k-points, spin-polarised, light settings): 30 s on 4 vCPUs (Intel Xeon).", "r²SCAN single point with exchange couplings (19 atoms, 6×6×6 k-mesh, spin-polarised): 14 min on 16 vCPUs (Intel Xeon).", "UppASD, classical Heisenberg Monte Carlo temperature scan with the model's ground state and spin waves (6 spins and 2,283 couplings per cell, supercells of some thousands of spins): 3.9 min on 2 vCPUs (AMD EPYC).", "Together these used 3.8 vCPU-hours."]}}